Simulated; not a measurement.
{"formula": "LiTa3O8", "space_group": "C2/c", "property": "point defect", "of": {"defect": "Li vacancy"}, "method": {"name": "r²SCAN supercell at one k-point, searched from several starting structures in PBEsol, corrected for its size, and set against HSE06's band edges, with the energies of the states that are stable or nearly so from a larger supercell of 192 atoms", "program": "VASP 6.6.1, with our DFT code for the band edges and the permittivity, and pydefect 0.10.1 for the correction", "known_error": "This sort of defect wasn't checked systematically, but donors' levels deeper than 0.1 eV were 0.4 eV from measured ones on average, and anion vacancies' 0.6 eV; formation energies were 0.5 eV off for Schottky and Frenkel pairs, nearly all in halides, and a like calculation of neutral oxygen vacancies was 0.8 eV off; those tests had no larger supercell."}, "notes": ["Charges from +1 to −1 were calculated, in a supercell of 96 atoms whose images lie 10.1 Å apart. There, at one mean-value k-point, away from Γ, VASP relaxed eight defect structures with PBEsol, and then, with r²SCAN, the best at each charge that the defect held. A relaxation stops, often at its first step in the second functional, once it is predicted to gain under 4 meV more in the first or 8 meV in the second, and that gain is counted. One that runs out of steps may have up to 50 meV left. The size correction (after Kumagai and Oba) uses a static permittivity of 24 to 30 by axis.", "Only the nearest neighbours are listed, so longer bonds may be left out. In such a compound of Ta, HSE06's gap may be too wide as well as too narrow, and the levels' depths err with it. The edges' error also passes into the formation energies of charged states, and of those with a shallow or localised carrier.", "The remaining notes are on the crystal's structure and ground state.", "In a wide-gap oxide of Ti, V, Nb, Ta, Mo or W, the gap in r²SCAN is typically 0 to 15% below the measured edge of absorption, by our tests."], "caution": "Some of these results are doubtful; see the notes after them.", "structure": {"cell": {"a": 9.429, "b": 11.565, "c": 5.045, "beta": 90.95}, "sites": [["Li", "4e", 0, 0.1571, 0.25], ["Ta", "4e", 0, 0.6692, 0.25], ["Ta", "8f", 0.2406, 0.0868, 0.7463], ["O", "8f", 0.1167, 0.197, 0.6048], ["O", "8f", 0.1166, 0.3219, 0.0754], ["O", "8f", 0.1325, 0.4365, 0.5817], ["O", "8f", 0.1461, 0.0491, 0.0639]], "relaxed_in": "r²SCAN", "starting_structure": "a calculated one from the Materials Project"}, "values": {"host_band_gap_eV": 4.94, "stable_charges": [-1], "further_charges_may_be_stable": true, "transition_levels": [], "formation_energy_with_fermi_level_at_valence_band_top_eV": {"-1": 3.33}, "formation_energy_with_fermi_level_in_mid_gap_eV": 0.86, "growth_for_these_energies": {"favours_the_defect": "most", "chemical_potentials_from_elements_at_0_K_eV": {"Li": -3.48}, "in_equilibrium_with": ["O₂ gas at 1000 K and 1 bar", "solid Ta₂O₅ (structure by analogy)"]}, "opposite_growth": {"chemical_potentials_from_elements_at_0_K_eV": {"Li": -1.76}, "in_equilibrium_with": ["solid LiTaO₃ from the Materials Project", "solid LiTa₄O₈ (structure by analogy)"], "adds_to_formation_energy_eV": 1.72}}, "ground_state": {"method": "r²SCAN", "program": "our DFT code", "energy_above_hull_meV_per_atom": 0, "magnetic_order": "none"}, "notes_on_the_results": {"notes": ["Aligned by the mean electrostatic potential, HSE06's valence-band top lies 0.70 eV below r²SCAN's, and its conduction-band bottom 0.33 eV above r²SCAN's, whose gap is 3.91 eV with the supercell's settings. These values leave out spin–orbit coupling, which narrows the ground state's gap by 0.03 eV. Unless it is said below, a deep level stays put while those edges move, so its depth changes by that edge's shift.", "With r²SCAN, VASP also relaxed the states that are stable or nearly so in a larger supercell, of 192 atoms whose images lie 13.7 Å apart, and corrected them likewise. That changed their energies by +0.01 eV at 0 with the hole trapped and +0.01 eV at −1. The results include those changes, while the structures, the relaxation that follows a capture and any other state's energy are the first cell's. Counting from the valence-band top, the first cell alone gave (0/−1) at 0.90 eV. Not all of that is settled.", "It isn't known whether the defect can turn positive.", "At a charge of −1, its 6 nearest O (at first 2.09 to 2.38 Å away) move about 0.1 Å outwards. At a charge of 0 the defect has the localised hole. 72% of its orbital is on one O, with 9% on another O nearby. The first O's 2 bonds to Ta, of 1.91 to 2.02 Å, lengthen by 0.17 Å, and its bond to Li, of 2.08 Å, lengthens by 0.05 Å.", "At a charge of +1 it or the atoms near it can rearrange, but the best such structure that was found misses being stable by 0.45 eV where it comes nearest: one O atom nearby moves 1.4 Å towards the site, and then has 1 O at 1.45 Å.", "The following capture's numbers are only for information, and aren't settled, since the energy of one of its two charges isn't. At a charge of 0 the defect can capture an electron from the conduction-band bottom, which frees 4.04 eV. The atoms then move, by 3.6 amu^½ Å in mass-weighted distance, and give 1.39 eV to phonons, so the emission peaks at 2.65 eV. Of that relaxation, 0.30 eV is the correction for the cell's size, mostly for the ions' polarisation beyond it. The motion and its forces are only those within the cell. By the forces that set off that motion, the phonons' mean energy is 59 meV, and so the Huang–Rhys factor is 24. That makes the band 0.67 eV wide at half its height in the cold, and 0.75 eV at 300 K. The two states' parabolas cross 1.3 eV up, which is the classical barrier to capture without light. Any error in HSE06's gap passes into these energies.", "With the Fermi level at the valence-band top, Ta on Li's site and a distant vacancy of Ta together cost 8.1 eV less, so there this vacancy may turn into such a pair. A hole traps itself beside it by 0.90 eV, and in the perfect crystal by 0.77 eV, so the defect hardly binds it, and the energy and levels at a charge of 0 aren't counted.", "These numbers aren't settled, and are only for information. With the Fermi level at the valence-band top, the formation energy came out at 2.88 eV at a charge of +1 and 2.43 eV at 0. A localised carrier's energy is from an orbital of the distorted cell without it, and moves with its band edge from r²SCAN to HSE06. Counted from the valence-band top, the runs put the level (0/−1) at 0.90 eV.", "O₂ is taken as no richer than at 1000 K and 1 bar, and all else is at 0 K. With the Fermi level less than 1.61 eV below the conduction-band bottom its energy is below zero, so it would form until it had pushed the Fermi level back."]}, "run_times": {"this_property": ["Our DFT code, r²SCAN single point (24 atoms, 36 k-points): 7 s on 4 vCPUs (AMD EPYC 9R45).", "Our DFT code, HSE06 single point with band energies (24 atoms, 24 k-points, bands at 6 k-points): 64 s on 16 vCPUs (AMD EPYC).", "Our DFT code, r²SCAN single point with band energies (24 atoms, 90 k-points, bands at 4 k-points): 7 s on 16 vCPUs (AMD EPYC).", "Our DFT code, r²SCAN DFPT Γ-point phonons, permittivity and Born charges with their ground state (24 atoms, 36 k-points, further k-points of its own for the field's response): 52 s on 16 vCPUs (AMD EPYC).", "pydefect, finite-size charge corrections, 17 runs: 2 to 3 s each on 4 vCPUs, summing to 40 s.", "Its runs, timed or not, include those on the perfect crystal, and any on an element, but not those behind its hull of competing phases."]}}